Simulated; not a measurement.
{"formula": "CdRh2O4", "space_group": "Fd-3m", "property": "dielectric response", "method": {"name": "r²SCAN perturbation theory, at 0 K", "program": "dft", "known_error": "In our tests against measurements, in r²SCAN, electronic permittivities over 5, in transition metals' compounds, were typically 16% too high (12 crystals), and static ones under 20 in those compounds were 13% off (10, mostly measured at room temperature)."}, "notes": ["In our tests on crystals that have gaps under 1.5 eV and no Pb or Bi, the electronic permittivity was up to 40% off.", "The indices and the reflectance, at normal incidence, hold well below the gap and above the vibrations, and the polarisability is by Clausius and Mossotti's relation.", "Tensors have x along a and y in the plane of a and b, and a Born tensor is that of the atom at its site's listed position, with a row for each direction of the field.", "The listed frequencies are harmonic, at Γ and transverse, with each degenerate set given once. Stability away from Γ wasn't calculated.", "The remaining notes are on the crystal's structure and ground state.", "The gap of an oxide of Zn, Cd, In or tetravalent Sn in r²SCAN is often half the real one."], "caution": "Some of these results are doubtful; see the notes after them.", "values": {"static_permittivity": 11.1, "electronic_permittivity": 7.5, "ionic_permittivity": 3.63, "refractive_index": 2.74, "principal_refractive_indices": [2.738, 2.738, 2.738], "birefringence": 0.0, "reflectance_below_the_gap": 0.216, "electronic_polarisability_Å3_per_formula_unit": 13.9, "static_permittivity_tensor": [[11.1, 0, 0], [0, 11.1, 0], [0, 0, 11.1]], "electronic_permittivity_tensor": [[7.5, 0, 0], [0, 7.5, 0], [0, 0, 7.5]], "born_charges_e": [{"site": "Cd", "mean": 2.46}, {"site": "Rh", "mean": 2.67, "tensor": [[2.67, 0.89, 0.89], [0.89, 2.67, 0.89], [0.89, 0.89, 2.67]]}, {"site": "O", "mean": -1.95, "tensor": [[-1.95, 0.13, 0.13], [0.13, -1.95, 0.13], [0.13, 0.13, -1.95]]}], "infrared_active_frequencies_cm-1": [138, 296, 519, 593], "permittivity_that_each_adds": [1.14, 0.16, 2.07, 0.26], "other_optical_frequencies_cm-1": [122, 176, 280, 370, 445, 462, 466, 478, 492, 550, 620, 623], "highest_polar_longitudinal_frequency_cm-1": 622}, "structure": {"origin_choice": 2, "cell": {"a": 8.795}, "sites": [["Cd", "8a", 0.125, 0.125, 0.125], ["Rh", "16d", 0.5, 0.5, 0.5], ["O", "32e", 0.2679, 0.2679, 0.2679]], "relaxed_in": "r²SCAN", "starting_structure": "a measured one from the Crystallography Open Database"}, "ground_state": {"method": "r²SCAN", "program": "dft", "energy_above_hull_meV_per_atom": 0, "magnetic_order": "none"}, "notes_on_the_results": {"notes": ["The k-mesh may be coarse for the vibrations. It wasn't refined further, since a small error in their forces would change the static permittivity by under 4%.", "The least direct gap is only 1.27 eV in r²SCAN, whose gaps are usually too narrow, so the electronic permittivity and the figures that grow with it may be too large. In our tests r²SCAN's ε∞ was 7% above measurement in GaAs, but 29% in Cu₂O, whose band edge has d states.", "Of the 3.63 that the ions add to the mean permittivity, 2.07 comes from the vibration at 519 cm⁻¹ (kinetic energy 79% O and 21% Rh) and 1.14 from that at 138 cm⁻¹ (65% Cd and 28% Rh). The polar vibrations' mean frequency, weighted by what each adds and taken over inverse squares, is 228 cm⁻¹.", "The lowest optical vibration's kinetic energy is 97% Cd, and the highest one's 100% O.", "The structure's symmetry forbids piezoelectricity."]}, "run_times": {"this_property": ["r²SCAN DFPT Γ-point phonons, permittivity and Born charges with their ground state (14 atoms, 5×5×5 k-mesh, further k-points of its own for the field's response): 44 s on 16 vCPUs (AMD EPYC)."]}}